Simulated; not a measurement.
{"formula": "Zr3Ni3PdAs4", "space_group": "Pm", "property": "plasma frequency and Fermi velocity", "method": {"name": "r²SCAN", "program": "The DFT code and BoltzTraP2 26.3.1", "known_error": "In our tests on 28 metals, its plasma frequencies missed the measured ones by 13% in the median and were mostly too high, most of all in the magnets Fe and FeSn, at 1.7 and 2.6 times the measured."}, "notes": ["BoltzTraP2 interpolated the bands from 819 irreducible k-points. The sums over the Fermi surface are at 300 K, without spin–orbit coupling. The plasma frequency is Drude's, unscreened. All electrons are taken to have one mean free path λ, which isn't calculated. Correlations that make electrons heavier are left out."], "caution": "Some of these results are doubtful; see the notes after them.", "structure": {"cell": {"a": 6.489, "b": 3.839, "c": 7.338, "beta": 90.4}, "sites": [["Zr", "1a", 0, 0, 0], ["Zr", "1a", 0.4916, 0, 0.1403], ["Zr", "1b", 0.5439, 0.5, 0.514], ["Ni", "1a", 0.3982, 0, 0.7619], ["Ni", "1a", 0.8863, 0, 0.3765], ["Ni", "1b", 0.1741, 0.5, 0.2638], ["Pd", "1b", 0.6664, 0.5, 0.8853], ["As", "1a", 0.2491, 0, 0.4522], ["As", "1a", 0.7972, 0, 0.684], ["As", "1b", 0.2731, 0.5, 0.9267], ["As", "1b", 0.7962, 0.5, 0.2134]], "relaxed_in": "r²SCAN", "starting_structure": "a calculated one from the Open Quantum Materials Database"}, "values": {"plasma_frequency_eV": 1.11, "rms_fermi_velocity_1e5_m_per_s": 2.24, "resistivity_times_mean_free_path_1e-16_ohm_m2": 95.9, "lowest_plasma_frequency_eV": 0.8, "highest_plasma_frequency_eV": 1.24, "resistivity_times_mean_free_path_along_best_axis_1e-16_ohm_m2": 72.4, "resistivity_times_mean_free_path_along_worst_axis_1e-16_ohm_m2": 178}, "ground_state": {"method": "r²SCAN", "program": "dft", "energy_above_hull_meV_per_atom": 51, "magnetic_order": "none"}, "notes_on_the_results": {"notes": ["The plasma frequency is 0.80 eV at 17° from a and 1.24 across that direction, with a root mean square of 1.11. On their own k-mesh, these sums have 0.16 states per eV and atom at the Fermi level.", "The resistivity times λ is 72.4 × 10⁻¹⁶ Ω m² along b, 84.3 at 19° from the normal to the ab plane and 178 at 19° from a, with a harmonic mean of 95.9.", "In this method it has few carriers, whose number rests on a slight overlap of the bands, so these figures are only rough."]}, "run_times": {"this_property": ["r²SCAN single point with band energies, 5 runs (11 atoms, 240 k-points): from 23 s (bands at 120 k-points) to 47 s (bands at 819 k-points) on 16 vCPUs (AMD EPYC), summing to 2.8 min.", "BoltzTraP2, band interpolation and Boltzmann transport, 3 runs (11 atoms, 4 bands): from 4 s (120 irreducible k-points) to 6 s (819 irreducible k-points) on 4 vCPUs (AMD EPYC), summing to 14 s.", "Together these used 46 vCPU-minutes."]}}